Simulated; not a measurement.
{"formula": "Tl3ScF6", "space_group": "Fm-3m", "property": "band gap under pressure", "method": {"name": "r²SCAN, from cells of slightly less and more volume with the shape and atoms relaxed, at 0 K", "program": "dft", "known_error": "In our tests of r²SCAN on nine mostly stiff crystals without moments, the gap's dE/d ln V was on average 1.0 eV from the measured one and its dE/dP 7 meV per GPa, though a soft crystal's error per GPa can be many times that."}, "notes": ["The slopes leave out spin–orbit coupling, which can change them.", "The remaining notes are on the crystal's structure and ground state.", "The gap of a halide in r²SCAN is typically 25 to 35% too narrow, by our tests.", "With spin–orbit coupling a gap in r²SCAN is usually too narrow, so it needn't be nearer the real one than the gap without."], "caution": "Some of these results are doubtful; see the notes after them.", "structure": {"cell": {"a": 9.208}, "sites": [["Tl", "4a", 0, 0, 0], ["Tl", "8c", 0.25, 0.25, 0.25], ["Sc", "4b", 0.5, 0.5, 0.5], ["F", "24e", 0.282, 0, 0]], "relaxed_in": "r²SCAN", "starting_structure": "a calculated one from the Materials Cloud three-dimensional crystals database, as copied in the data set Massive Atomic Diversity"}, "values": {"gap_slope_with_pressure_meV_per_GPa": -121, "gap_slope_with_log_volume_eV": 5.1, "least_direct_gap_slope_with_log_volume_eV": 4.48, "hydrostatic_bulk_modulus_GPa": 42.0}, "ground_state": {"method": "r²SCAN", "program": "dft", "energy_above_hull_meV_per_atom": 51, "band_gap_eV": 3.32, "band_gap_with_spin_orbit_eV": 3.03, "magnetic_order": "none"}, "notes_on_the_results": {"notes": ["With 2% less and more volume (steps of 0.02 in ln V), and the shape and atoms relaxed, the pressure changes by +0.89 and −0.79 GPa, which is a bulk modulus of 42.0 GPa.", "The r²SCAN gap changes by −103 meV when squeezed and by +101 meV when stretched, so dE/d ln V is 5.10 eV and dE/dP is −121.3 meV per GPa.", "The least direct gap changes by −90 meV when squeezed and by +89 meV when stretched, so its dE/d ln V is 4.48 eV and its dE/dP is −106.7 meV per GPa.", "A small strain leads to a lower energy, so the structure may be unstable, and these results are for it with its symmetry kept.", "The remaining notes are on the crystal's structure and ground state.", "The crystal lies 51 meV per atom above another structure of this formula, one from our own calculations in space group C2/c."]}, "run_times": {"this_property": ["r²SCAN relaxation in a fixed cell, 3 runs (10 atoms, 6×6×6 k-mesh): from 10 s (1 step) to 16 s (3 steps) on 4 vCPUs (AMD EPYC), summing to 42 s.", "r²SCAN single point with band energies, 3 runs (10 atoms, 4×4×4 k-mesh, bands at 23 k-points): 8 s each on 4 vCPUs (AMD EPYC), summing to 24 s.", "Together these used 4.4 vCPU-minutes."]}}